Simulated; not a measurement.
{"material": "amorphous SiO₂/largely crystalline HfO₂ with an oxide layer of 50% Ce and 50% Gd, at 10.9×10¹⁴ cations/cm²", "family": "thinner and thicker dipole layers between amorphous silica and largely crystalline hafnia", "design": {"dopant": "Ce", "codopant": "Gd", "share": 50, "cations": 12}, "added_cations_1e14_per_cm2": {"Ce": 5.44, "Gd": 5.44}, "method": "Learned potentials made this structure. NEP89 quenched the two films, and PET-MAD relaxed them, and then, with every mass set to 25 u, melted the middle of the stack at 5000 K, held it at 3200 K for 4.5 ps, cooled it to 1400 K in 9 ps and then to 100 K, and relaxed it. r²SCAN in VASP at 420 eV (PAW, Γ point, dipole correction) then relaxed it for up to 12 steps, towards 0.12 eV/Å. Atoms tagged 0 stayed where the potentials put them, and those tagged 2 moved as one body. A threshold shift is the vacuum step of a blank, which is the same stack with a layer of HfO₂, less this stack's. The learned potential is poor for open 4f shells, so it melted Y in place of Gd, and only the DFT relaxation tells the two apart. There Gd is trivalent, with its 4f electrons held in the core, so their levels are left out of the gap. Our DFT code has no PAW file of Eu, Gd or Yb with 4f in the core, so VASP calculated these cells. The undoped ones are our DFT code's. The blank's layer has as many cations as this one. What HSE06 adds to the blank is taken from a blank with eight. No cell was tested for whether bonds still join the silica to the hafnia.", "check_against_measurements": "At this dose the method failed its check. With La, Al and Y, mean shifts from the blank were 0.37 V off, where predicting no shift gives 0.29, though the three came out in the measured order. From the stack with no layer, which wasn't the check's zero, they were 0.20 V off. The measured values were interpolated or scaled from other doses, and the other elements and quantities are unchecked at this one. No measured shift was compared for Ce. Measured with Gd alone, in other stacks: about −0.35 V from a cap of unknown dose, though +0.11 V without the gate's silicon overlayer (Caraveo-Frescas et al., Applied Physics Letters, 2012).", "limits": "There is no silicon channel, gate metal or fixed charge, and the layer was put at the interface by hand. The potentials have no explicit long-range electrostatics. PET-MAD's energies favour large dipoles more than r²SCAN's do, so it probably exaggerates differences between layers. The slab's free faces can set its gap. The melt's height is fixed by an assumed volume for each oxide, which the added thickness mostly repeats.", "note": "This is one small glass. Its step scatters from glass to glass by 0.6 to 1.2 V, depending on the layer, so only the mean of many is a prediction. A state's shares are of its weight inside VASP's PAW spheres, and another division would give other shares.", "zero_of_the_shifts": "The blank only adds HfO₂ to HfO₂, which should shift nothing, yet its vacuum step lies 0.41 ± 0.05 V from that of the stack with no layer, for an unknown cause. So the zero of these shifts is unsure by about that much, and those from the blank were mostly more negative than the measured ones.", "threshold_shift_of_all_cells_V": {"mean": -0.702, "standard_error": 0.07, "cells": 125, "mean_from_the_stack_with_no_layer": -0.285}, "r2SCAN": {"vacuum_step_hafnia_less_silica_eV": -1.492, "slab_gap_eV": 1.696, "highest_filled_state_shares": {"Si": 0.0, "O": 0.88, "Hf": 0.02, "Ce": 0.08, "Gd": 0.03}, "lowest_empty_state_shares": {"Si": 0.0, "O": 0.01, "Hf": 0.0, "Ce": 0.98, "Gd": 0.0}, "threshold_shift_V": -0.421, "largest_force_left_eV_per_angstrom": 0.114, "dopants": {"Ce": {"effective_coordination_number": 4.69, "oxygen_bond_angstrom": 2.217, "share_of_its_oxygens_on_Si": 0.29, "share_of_its_oxygens_on_Hf": 0.25}, "Gd": {"effective_coordination_number": 5.76, "oxygen_bond_angstrom": 2.31, "share_of_its_oxygens_on_Si": 0.32, "share_of_its_oxygens_on_Hf": 0.32}}, "Si_O_Si_bridges": 43, "oxygens_on_one_Si": 10, "O_O_bonds": 0}, "structure_from_the_learned_potentials": {"cell_angstrom": [10.5, 10.5, 30.0], "elements": "Si O Si O O O O O O Si O O O O Si Si O Si O Si O O O O Si O Si Si O O Si O O Si Si Si O O O Si O Si O O O Si Si Si Si O O O O O O O O O O O Si Si O O Si O O Si O O O O O O O Hf Hf O O Hf O O O Hf O O Hf O Hf O O Hf O Hf O O Hf Hf O O Hf O O Hf O O O O Hf Hf Hf O O O O O Hf O Hf O O O O O O O O Hf Hf O O O Hf Hf Hf O O O O O O Hf Hf O Ce Gd Gd O O O O O O Gd Ce O O O O O Gd O O Ce O Ce O O Ce Gd Gd O O Ce O O O", "tags": "000101000011010100011110011110011111011001010010000110010001110111100011112121111121212121212111112212112121222211122122222112111221221212221222111111111111111111111111111111111", "positions_angstrom": [[9.522, 5.212, 6.478], [1.116, 10.161, 7.688], [8.882, 2.516, 6.471], [2.158, 9.499, 11.706], [2.77, 6.05, 5.646], [8.353, 3.254, 12.144], [8.828, 3.955, 5.694], [6.67, 3.954, 9.044], [2.35, 8.626, 5.763], [1.227, 9.735, 6.099], [2.05, 9.486, 14.479], [10.128, 5.126, 12.32], [7.623, 1.512, 6.204], [4.31, 8.21, 10.202], [9.323, 7.994, 6.418], [3.369, 4.489, 9.223], [2.025, 3.406, 5.383], [4.542, 7.228, 8.929], [2.175, 1.933, 7.434], [2.992, 0.352, 11.311], [8.457, 1.171, 10.593], [0.155, 1.256, 9.205], [2.584, 1.513, 12.403], [5.944, 7.46, 8.11], [6.15, 8.318, 6.73], [4.549, 10.487, 11.536], [7.585, 7.596, 11.553], [9.822, 7.925, 9.532], [2.723, 0.707, 9.765], [8.635, 5.38, 7.846], [1.447, 2.0, 5.976], [9.55, 9.07, 15.142], [6.142, 2.276, 10.956], [9.551, 7.954, 13.965], [9.762, 3.786, 11.506], [1.063, 1.819, 13.033], [1.71, 0.561, 5.256], [4.204, 3.13, 9.508], [4.099, 3.896, 15.677], [3.375, 7.465, 6.214], [9.518, 6.581, 5.635], [7.528, 1.873, 11.718], [7.717, 8.217, 6.31], [4.388, 5.738, 9.528], [3.365, 7.484, 7.839], [2.111, 4.739, 6.359], [1.304, 9.431, 13.075], [8.258, 4.146, 8.821], [6.875, 0.624, 7.37], [3.033, 4.495, 7.655], [9.944, 7.774, 7.924], [7.132, 1.194, 13.073], [0.386, 2.679, 11.845], [5.924, 9.937, 6.822], [8.842, 2.826, 8.069], [9.748, 9.48, 9.96], [4.935, 7.755, 5.759], [0.576, 4.932, 6.858], [10.242, 9.147, 5.729], [0.674, 7.269, 10.096], [9.242, 0.402, 9.399], [5.738, 2.688, 9.454], [5.98, 1.523, 8.362], [8.528, 7.244, 10.272], [5.035, 8.904, 11.508], [9.317, 4.224, 10.033], [8.417, 8.122, 12.848], [1.67, 0.915, 8.586], [10.326, 1.927, 6.099], [8.086, 10.448, 8.215], [2.085, 4.612, 10.16], [0.439, 8.056, 13.031], [10.342, 0.873, 19.186], [5.284, 9.767, 17.18], [1.631, 4.395, 24.74], [1.649, 10.197, 19.212], [8.636, 5.84, 23.21], [8.183, 9.017, 17.661], [6.942, 0.63, 19.025], [10.473, 7.504, 20.615], [3.275, 8.964, 18.999], [1.73, 0.85, 20.972], [6.879, 2.005, 22.734], [10.316, 2.244, 20.631], [1.624, 1.952, 24.677], [2.992, 5.521, 12.845], [3.38, 3.248, 24.316], [1.619, 6.1, 21.046], [6.881, 3.254, 24.32], [1.694, 0.491, 17.29], [5.134, 9.646, 24.736], [3.448, 2.264, 20.629], [10.378, 7.247, 22.719], [3.315, 7.525, 20.516], [8.594, 0.826, 21.066], [10.387, 6.129, 19.126], [8.793, 10.099, 19.256], [5.008, 10.145, 19.086], [6.884, 9.974, 22.923], [8.637, 9.652, 24.734], [6.863, 2.136, 20.559], [3.384, 4.718, 22.924], [3.17, 6.156, 19.021], [6.926, 7.426, 20.716], [10.381, 9.974, 22.913], [3.47, 3.642, 19.026], [3.379, 1.997, 22.728], [8.705, 6.1, 21.111], [5.134, 0.589, 23.214], [10.384, 8.501, 24.302], [1.632, 0.586, 23.202], [10.373, 2.001, 22.722], [6.642, 6.015, 15.004], [10.246, 3.563, 18.998], [8.579, 8.608, 20.59], [8.632, 1.959, 24.686], [5.134, 5.837, 23.213], [1.612, 4.087, 17.24], [3.386, 8.5, 24.306], [6.894, 7.253, 22.728], [3.388, 7.246, 22.724], [3.386, 9.97, 22.916], [5.128, 4.398, 24.744], [3.545, 1.075, 18.957], [5.048, 6.157, 21.068], [1.634, 7.204, 24.672], [5.35, 8.591, 20.348], [1.558, 4.72, 19.305], [8.573, 4.832, 19.416], [8.644, 7.209, 24.685], [6.883, 4.725, 22.931], [3.993, 7.08, 15.267], [8.632, 0.593, 23.208], [1.633, 5.832, 23.206], [5.161, 4.871, 19.442], [5.127, 1.955, 24.69], [8.552, 3.332, 20.847], [5.139, 7.205, 24.683], [8.633, 4.403, 24.741], [10.383, 4.719, 22.92], [5.192, 3.358, 20.889], [6.889, 8.502, 24.312], [10.38, 3.249, 24.312], [1.635, 9.646, 24.727], [6.556, 4.238, 16.313], [8.141, 5.091, 13.589], [4.159, 9.276, 15.24], [5.127, 0.828, 21.014], [0.919, 2.294, 14.572], [4.63, 8.235, 12.906], [6.028, 10.17, 14.686], [9.222, 1.256, 16.543], [6.213, 2.048, 16.093], [10.001, 3.362, 16.593], [9.792, 7.267, 17.032], [0.363, 0.298, 13.087], [6.834, 3.581, 18.942], [0.045, 8.842, 18.886], [1.629, 8.65, 20.848], [9.469, 6.549, 14.731], [0.442, 0.257, 15.602], [5.193, 5.377, 17.514], [8.402, 3.734, 15.202], [4.962, 6.016, 13.662], [3.714, 1.064, 15.192], [5.221, 1.932, 14.041], [1.157, 7.002, 16.692], [8.735, 5.109, 17.375], [1.585, 6.162, 11.591], [3.148, 2.313, 16.928], [3.163, 5.725, 16.673], [6.803, 6.28, 12.073], [1.609, 3.355, 20.77], [7.282, 0.103, 16.252], [6.612, 8.838, 11.164], [6.936, 6.134, 19.27], [5.978, 3.889, 13.678]]}, "structure_after_r2SCAN": {"cell_angstrom": [10.5, 10.5, 30.0], "elements": "Si O Si O O O O O O Si O O O O Si Si O Si O Si O O O O Si O Si Si O O Si O O Si Si Si O O O Si O Si O O O Si Si Si Si O O O O O O O O O O O Si Si O O Si O O Si O O O O O O O Hf Hf O O Hf O O O Hf O O Hf O Hf O O Hf O Hf O O Hf Hf O O Hf O O Hf O O O O Hf Hf Hf O O O O O Hf O Hf O O O O O O O O Hf Hf O O O Hf Hf Hf O O O O O O Hf Hf O Ce Gd Gd O O O O O O Gd Ce O O O O O Gd O O Ce O Ce O O Ce Gd Gd O O Ce O O O", "tags": "000101000011010100011110011110011111011001010010000110010001110111100011112121111121212121212111112212112121222211122122222112111221221212221222111111111111111111111111111111111", "positions_angstrom": [[9.522, 5.212, 6.478], [1.116, 10.161, 7.688], [8.882, 2.516, 6.471], [2.177, 9.405, 11.666], [2.77, 6.05, 5.646], [8.365, 3.165, 12.146], [8.828, 3.955, 5.694], [6.67, 3.954, 9.044], [2.35, 8.626, 5.763], [1.227, 9.735, 6.099], [2.096, 9.335, 14.427], [10.185, 5.0, 12.324], [7.623, 1.512, 6.204], [4.393, 8.218, 10.202], [9.323, 7.994, 6.418], [3.353, 4.462, 9.222], [2.025, 3.406, 5.383], [4.542, 7.228, 8.929], [2.175, 1.933, 7.434], [3.012, 0.272, 11.302], [8.444, 1.106, 10.604], [0.148, 1.237, 9.207], [2.575, 1.413, 12.405], [5.944, 7.46, 8.11], [6.15, 8.318, 6.73], [4.568, 10.421, 11.578], [7.603, 7.46, 11.586], [9.843, 7.887, 9.54], [2.728, 0.67, 9.766], [8.635, 5.38, 7.846], [1.447, 2.0, 5.976], [9.635, 8.897, 15.165], [6.143, 2.242, 10.952], [9.653, 7.75, 14.03], [9.774, 3.682, 11.491], [1.041, 1.688, 13.014], [1.71, 0.561, 5.256], [4.213, 3.125, 9.507], [4.115, 3.77, 15.6], [3.375, 7.465, 6.214], [9.518, 6.581, 5.635], [7.51, 1.803, 11.725], [7.717, 8.217, 6.31], [4.321, 5.749, 9.55], [3.365, 7.484, 7.839], [2.111, 4.739, 6.359], [1.328, 9.31, 13.037], [8.258, 4.146, 8.821], [6.875, 0.624, 7.37], [3.033, 4.495, 7.655], [9.944, 7.774, 7.924], [7.094, 1.122, 13.08], [0.365, 2.541, 11.822], [5.924, 9.937, 6.822], [8.842, 2.826, 8.069], [9.754, 9.442, 9.968], [4.935, 7.755, 5.759], [0.576, 4.932, 6.858], [10.242, 9.147, 5.729], [0.705, 7.231, 10.086], [9.242, 0.363, 9.406], [5.745, 2.683, 9.456], [5.98, 1.523, 8.362], [8.556, 7.194, 10.291], [5.079, 8.841, 11.56], [9.305, 4.188, 10.048], [8.461, 7.755, 12.95], [1.67, 0.915, 8.586], [10.326, 1.927, 6.099], [8.086, 10.448, 8.215], [2.053, 4.515, 10.147], [0.474, 7.92, 13.013], [10.417, 0.576, 19.262], [5.316, 9.619, 17.279], [1.707, 4.059, 24.809], [1.717, 9.898, 19.285], [8.712, 5.504, 23.279], [8.312, 8.841, 17.674], [7.027, 0.338, 19.123], [10.546, 7.183, 20.697], [3.364, 8.702, 19.134], [1.804, 0.526, 21.053], [6.955, 1.668, 22.803], [10.404, 1.938, 20.709], [1.701, 1.616, 24.746], [3.037, 5.406, 12.803], [3.456, 2.912, 24.385], [1.674, 5.768, 21.134], [6.957, 2.918, 24.39], [1.825, 0.16, 17.37], [5.21, 9.31, 24.806], [3.509, 1.966, 20.735], [10.454, 6.911, 22.788], [3.389, 7.22, 20.593], [8.678, 0.495, 21.15], [10.442, 5.845, 19.199], [8.874, 9.8, 19.36], [5.067, 9.867, 19.216], [6.96, 9.638, 22.992], [8.713, 9.316, 24.804], [6.953, 1.822, 20.658], [3.46, 4.382, 22.994], [3.169, 5.917, 19.098], [6.994, 7.086, 20.791], [10.457, 9.638, 22.982], [3.541, 3.393, 19.209], [3.455, 1.661, 22.798], [8.768, 5.76, 21.191], [5.21, 0.253, 23.284], [10.46, 8.165, 24.372], [1.708, 0.25, 23.271], [10.449, 1.665, 22.792], [6.682, 5.879, 15.078], [10.335, 3.286, 19.099], [8.633, 8.257, 20.618], [8.708, 1.623, 24.755], [5.21, 5.501, 23.282], [1.736, 3.813, 17.344], [3.462, 8.164, 24.376], [6.97, 6.916, 22.797], [3.464, 6.91, 22.793], [3.462, 9.634, 22.985], [5.204, 4.062, 24.814], [3.628, 0.809, 19.071], [5.134, 5.829, 21.144], [1.71, 6.868, 24.741], [5.452, 8.263, 20.398], [1.637, 4.424, 19.405], [8.665, 4.514, 19.51], [8.72, 6.872, 24.754], [6.959, 4.389, 23.0], [4.036, 6.922, 15.318], [8.708, 0.257, 23.277], [1.709, 5.496, 23.275], [5.276, 4.526, 19.56], [5.203, 1.619, 24.759], [8.641, 3.004, 20.932], [5.215, 6.869, 24.752], [8.709, 4.067, 24.81], [10.459, 4.383, 22.99], [5.284, 3.017, 20.994], [6.965, 8.166, 24.382], [10.456, 2.912, 24.381], [1.711, 9.31, 24.796], [6.668, 4.116, 16.389], [8.166, 5.025, 13.587], [4.202, 9.13, 15.286], [5.209, 0.496, 21.105], [0.883, 2.156, 14.553], [4.629, 8.133, 12.93], [6.112, 10.05, 14.779], [9.274, 1.125, 16.6], [6.057, 1.932, 16.258], [10.101, 3.199, 16.568], [9.796, 7.056, 17.133], [0.368, 0.156, 13.061], [6.922, 3.282, 19.071], [0.107, 8.554, 18.997], [1.699, 8.311, 20.919], [9.631, 6.354, 14.828], [0.529, 0.09, 15.659], [5.177, 5.016, 17.643], [8.421, 3.586, 15.196], [4.96, 5.875, 13.677], [3.686, 0.914, 15.17], [5.206, 1.889, 14.063], [1.186, 6.836, 16.796], [8.78, 4.836, 17.464], [1.586, 6.06, 11.573], [3.393, 2.092, 17.005], [3.191, 5.537, 16.734], [6.754, 6.155, 12.025], [1.672, 3.031, 20.861], [7.275, 0.014, 16.381], [6.678, 8.766, 11.307], [7.025, 5.825, 19.32], [6.0, 3.812, 13.648]]}, "run_times": ["melt and quench of 2 cells with the learned potential PET-MAD, 64 runs (177 atoms): 2,506 to 5,642 s each on 4 vCPUs (AMD EPYC, Intel Xeon).", "r²SCAN relaxation in VASP, 128 runs (177 atoms): 2,319 to 20,330 s each on 16 vCPUs (AMD EPYC, Intel Xeon).", "HSE06 single point in VASP, 4 runs (177 atoms): 1,984 to 5,320 s each on 16 vCPUs (AMD EPYC)."]}